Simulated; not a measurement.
{"film": "amorphous TiO₂", "guest": "Rh", "charge": "+3", "method": "Plane-wave PAW DFT in our DFT code, at Γ, in fixed periodic cells with one added atom of the guest. Many starts were proposed by a learned potential, and r²SCAN found every structure here, with a cutoff of 330 eV, coarse grids and a held total spin. Energies are single points at those structures, with a free spin and the program's search for lower electronic states, in r²SCAN, r²SCAN+rVV10 and PBEsol at 570 eV, and in HSE06 and DD-PBE0 at 510 eV. (The cutoffs are smooth, and the program's warnings quote their upper ends, 10% higher.) Another method may prefer another site, spin or path than r²SCAN's. DD-PBE0 is PBE0 with 1/ε∞ of exact exchange, here 0.18. A full shell with a wide gap was tested for a magnetic state only in r²SCAN. There is no spin–orbit coupling, and no thermal or zero-point term. A cell's highest filled and lowest empty Kohn–Sham levels are given where they lie at the guest, shifted for its images, which can put them outside the gap.", "cells": "The film is modelled by 6 periodic cells, with no surface, which were chosen from 8 for a low energy and a wide gap. First the learned potential PET-MAD-S 1.6 quenched them from the melt at a median rate of about 50 K/ps, with springs to keep hot anions from pairing. r²SCAN, in an earlier build of our DFT code, then aged each by keeping whichever of over 100 local disturbances lowered it, and r²SCAN+rVV10 relaxed it to zero stress. This record uses 3 of them.", "check_against_measurements": "This film and charge haven't been checked. In the method's main check, which it missed, singly charged ions' barriers in SiO₂ and As₂Se₃ were about a quarter too low. Six looser comparisons were from 56% too low to 31% too high, and four disputed or doubtful measurements were missed by factors of 2 to 9.", "known_errors": "Cells' barriers scatter by a median 21% of their mean. A missed chain leaves a barrier too high, and a missed site too low. Searched twice as hard from another seed, 11 barriers under 2.8 eV moved by a mean of 7% (37% at worst). Higher ones are usually too high: 11 moved by a mean of 12% (39% at worst), mostly downwards. The RPA, at r²SCAN's structures, differed from 113 full shells' barriers by a mean of 4%, and VASP's r²SCAN from 14 barriers by 1%. In cells four times as large, 9 barriers at charge +1 moved by a mean of 1.4%, and 3 other saddles weren't found again. Real films have rarer and deeper traps, and other defects, than a few small cells do.", "film_alone": {"atoms_in_a_cell": {"O": 72, "Ti": 36}, "density_g_per_cm3": 3.83, "r²SCAN_permittivity_at_Γ_as_a_median_of_three_cells": {"static": 33.0, "optical": 5.44}, "gap_at_Γ_eV": {"r²SCAN": 3.01, "r²SCAN+rVV10": 3.01, "PBEsol": 2.63, "HSE06": 4.2, "DD-PBE0": 4.3}}, "definitions": "A cell's barrier is the highest top on the lowest chain of hops found that takes the guest from its lowest site to a site at least 10 Å away, and counts from the lowest site. The search, in r²SCAN, pulled the guest from the low sites in many directions, ran elastic bands between some of them, converged the saddles that mattered, and relaxed to both sides of each. The other methods were run only at the first site and r²SCAN's one or two highest tops, so they can miss their own highest. It's that atom's own barrier, with no field and no other defect. The charge is the whole cell's, and the barrier has no correction for its images. The film's strain energy is that of its atoms as they stand, with the guest taken away, over the untouched film. Its lasting change compares the last site with the first, each emptied and relaxed. Two of the film's atoms count as bonded up to 0.33 Å over their covalent radii's sum, unless both are Si, Ge, B or P and they share two or more N, O or C neighbours. A bond is listed as broken or made only if their distance also changes by over 0.5 Å, and a metal's contacts with metals, Si or Ge aren't listed.", "this_charge's_mean_energy_over_the_stablest_at_mid-gap_eV": {"r²SCAN": 0.0, "HSE06": 0.0}, "mean_barrier_eV": {"r²SCAN": 3.26, "r²SCAN+rVV10": 3.27, "PBEsol": 3.06, "HSE06": 3.39, "DD-PBE0": 3.3}, "methods_spread_percent_of_r²SCAN's": 10, "methods_agree_on_the_cells'_order": true, "rates": {"about": "log₁₀ of the rate a second of such a move, from each method's mean barrier, with an assumed prefactor of 10¹³ a second, no field, and the film and the charge unchanged. An error of 0.2 eV is 1.5 powers of ten at 400 °C.", "100 °C": {"r²SCAN": -31.0, "r²SCAN+rVV10": -31.2, "PBEsol": -28.3, "HSE06": -32.8, "DD-PBE0": -31.6, "r²SCAN's_slowest_and_fastest_cells": [-35.6, -27.8]}, "400 °C": {"r²SCAN": -11.4, "r²SCAN+rVV10": -11.5, "PBEsol": -9.9, "HSE06": -12.4, "DD-PBE0": -11.7, "r²SCAN's_slowest_and_fastest_cells": [-13.9, -9.6]}}, "by_cell": {"cell 1": {"search": "10 paths that a learned potential proposed, 425 pulls and 18 bands met 270 sites and 58 converged saddles, in 17,832 force calls, of which the last 2,169 gained little or nothing.", "barrier_eV": {"r²SCAN": 3.15, "r²SCAN+rVV10": 3.17, "PBEsol": 3.15, "HSE06": 3.21, "DD-PBE0": 3.13}, "r²SCAN": {"lowest_site": {"film's_bonds_changed": {"broken": {"Ti–O": 4}, "made": {"Ti–O": 3}}, "neighbours_Å": "O 1.97, O 2.00, O 2.04, O 2.04, O 2.06, O 2.17", "guest's_Bader_charge_e": 1.4, "cell's_moment_μB": 0, "highest_filled_level": {"over_the_film's_valence_edge_eV": 0.52, "share_on_the_guest": 0.53}, "film's_strain_energy_eV": 3.7, "atoms_within_3.6_Å_of_the_guest_xyz": "O 1.56 0.86 -0.84; O 0.14 1.49 1.33; O -1.65 -0.62 1.02; O 1.54 -1.18 0.63; O -0.39 -1.71 -1.08; O -1.00 1.49 -1.23; Ti -1.15 2.64 0.45; Ti -1.79 -2.33 0.20; Ti 0.86 -1.52 -2.41; Ti 0.79 2.08 -2.00; O 0.34 0.18 -3.01; Ti 1.11 -2.11 2.10; Ti 3.23 -0.01 -0.23; O -0.54 -2.85 1.67; O 1.07 -0.57 3.12; Ti 1.48 1.43 2.65; O -2.82 1.68 0.71; O 2.55 -1.40 -1.84; O 0.39 3.37 -0.63; O 2.99 0.64 1.70; Ti -2.88 0.25 2.12"}, "highest_top": {"distance_from_the_lowest_site_Å": 3.4, "film's_bonds_changed_since_then": {"broken": {"Ti–O": 5}, "made": {"Ti–O": 3}}, "neighbours_Å": "O 1.92, O 1.93, O 1.98, O 2.47, O 2.51", "guest's_Bader_charge_e": 1.23, "cell's_moment_μB": 0, "highest_filled_level": {"over_the_film's_valence_edge_eV": 0.43, "share_on_the_guest": 0.46}, "lowest_empty_level": {"over_the_film's_valence_edge_eV": 1.89, "share_on_the_guest": 0.49}, "film's_strain_energy_eV": 4.99, "atoms_within_3.6_Å_of_the_guest_xyz": "O 0.41 0.74 -1.72; O 0.44 -1.85 -0.29; O 1.81 0.02 0.78; O -1.83 -1.22 -1.13; O -1.12 2.23 -0.26; O 0.43 1.95 1.83; Ti -0.18 -1.85 -2.14; Ti 1.89 -1.86 1.07; O 0.35 -1.32 2.56; Ti 0.40 2.82 -1.18; O -2.90 -0.64 1.26; Ti 0.17 0.49 3.20; O 2.07 2.47 -0.48; Ti -2.30 -2.25 0.57; Ti -1.43 2.54 1.63; O 1.51 -1.48 -2.81; Ti 2.00 0.48 -2.87; O -1.61 1.18 2.96"}, "hops": [{"top_eV": 2.33, "top_is": "the highest point of a pull or a band, as no saddle converged", "neighbours_at_the_top_Å": "O 1.97, O 1.98, O 2.05, O 2.08, O 2.10, O 2.15, Ti 2.52", "next_site_eV": 1.1, "neighbours_there_Å": "O 2.01, O 2.02, O 2.02, O 2.04, O 2.13, O 2.13", "guest_moves_Å": 2.2, "film's_largest_move_Å": 1.2, "lesser_sites_passed": 2}, {"top_eV": 2.55, "top_is": "the highest point of a pull or a band, as no saddle converged", "neighbours_at_the_top_Å": "O 1.97, O 1.99, O 2.03, O 2.05, O 2.10, O 2.31", "next_site_eV": 1.49, "neighbours_there_Å": "O 1.97, O 1.97, O 1.98, O 2.06, O 2.09, O 2.26", "guest_moves_Å": 0.8, "film's_largest_move_Å": 1.4}, {"top_eV": 3.15, "neighbours_at_the_top_Å": "O 1.92, O 1.93, O 1.98, O 2.47, O 2.51", "next_site_eV": 0.71, "neighbours_there_Å": "O 1.98, O 1.98, O 2.02, O 2.05, O 2.05, O 2.07", "guest_moves_Å": 3.0, "film's_largest_move_Å": 1.6, "lesser_sites_passed": 4}, {"top_eV": 3.09, "neighbours_at_the_top_Å": "O 1.91, O 1.96, O 2.03, O 2.04, O 2.23, O 2.31", "next_site_eV": 1.13, "neighbours_there_Å": "O 1.98, O 2.04, O 2.06, O 2.06, O 2.07, O 2.08, Ti 2.46", "guest_moves_Å": 2.7, "film's_largest_move_Å": 1.2, "lesser_sites_passed": 9}, {"top_eV": 2.53, "neighbours_at_the_top_Å": "O 1.96, O 1.98, O 2.04, O 2.06, O 2.08, O 2.53", "next_site_eV": 1.58, "neighbours_there_Å": "O 1.89, O 1.95, O 2.04, O 2.06, O 2.12", "guest_moves_Å": 2.1, "film's_largest_move_Å": 0.5, "lesser_sites_passed": 2}, {"top_eV": 3.07, "neighbours_at_the_top_Å": "O 1.86, O 2.01, O 2.08, O 2.12, O 2.68", "next_site_eV": 2.28, "neighbours_there_Å": "O 1.88, O 1.88, O 1.99, O 2.13", "guest_moves_Å": 2.4, "film's_largest_move_Å": 1.3}], "film's_bonds_changed_at_the_end": {"broken": {"Ti–O": 9}, "made": {"Ti–O": 10}}, "lasting_change_in_the_film_eV": -0.09}}, "cell 2": {"search": "12 paths that a learned potential proposed, 218 pulls and 17 bands met 189 sites and 42 converged saddles, in 12,232 force calls, of which the last 5,294 gained little or nothing.", "barrier_eV": {"r²SCAN": 3.6, "r²SCAN+rVV10": 3.61, "PBEsol": 3.29, "HSE06": 3.86, "DD-PBE0": 3.71}, "r²SCAN": {"lowest_site": {"film's_bonds_changed": {"broken": {"Ti–O": 1}}, "neighbours_Å": "O 1.98, O 2.02, O 2.02, O 2.07, O 2.12, O 2.22", "guest's_Bader_charge_e": 1.45, "cell's_moment_μB": 0, "highest_filled_level": {"over_the_film's_valence_edge_eV": 0.56, "share_on_the_guest": 0.62}, "film's_strain_energy_eV": 3.79, "atoms_within_3.6_Å_of_the_guest_xyz": "O -0.53 -0.68 -1.78; O 1.58 0.29 -1.22; O 0.97 -1.76 0.25; O 0.42 0.80 1.86; O -0.32 2.06 -0.36; O -1.66 -0.75 1.26; O 2.86 0.11 0.79; Ti 2.74 -1.21 -0.57; Ti -0.22 2.73 1.36; Ti 0.99 -0.53 -2.90; Ti -1.63 0.28 2.79; O -1.44 -2.85 -0.64; O -1.93 2.00 1.91; Ti -0.53 2.48 -2.24; Ti 2.21 0.49 2.51; Ti 0.25 -3.42 0.27; O -2.04 1.39 -2.40; Ti -1.54 -2.21 -2.38"}, "highest_top": {"distance_from_the_lowest_site_Å": 6.5, "film's_bonds_changed_since_then": {"broken": {"Ti–O": 5}, "made": {"Ti–O": 3}}, "neighbours_Å": "O 1.99, O 2.03, O 2.06, O 2.08, O 2.16, O 2.25, Ti 2.46", "guest's_Bader_charge_e": 1.35, "cell's_moment_μB": 0, "highest_filled_level": {"over_the_film's_valence_edge_eV": 0.59, "share_on_the_guest": 0.53}, "lowest_empty_level": {"over_the_film's_valence_edge_eV": 2.33, "share_on_the_guest": 0.45}, "film's_strain_energy_eV": 6.41, "atoms_within_3.6_Å_of_the_guest_xyz": "O 0.10 1.30 -1.50; O -1.42 -0.99 -1.06; O -1.85 0.52 0.76; O -0.07 -1.24 1.67; O 1.18 1.65 0.74; O 1.08 -0.72 -1.83; Ti -1.78 1.01 -1.37; O 2.35 -1.48 0.13; Ti -2.57 -1.26 0.41; O -1.25 2.79 -0.43; Ti 0.76 3.03 -0.63; Ti 1.67 0.92 -2.57; O -0.04 1.21 3.13; Ti -1.02 -0.57 3.18; Ti 1.79 1.48 2.48; Ti 1.69 -2.66 1.30; Ti 2.73 -1.64 -1.65; O 2.52 -0.10 2.57"}, "hops": [{"top_eV": 2.18, "neighbours_at_the_top_Å": "O 1.94, O 1.95, O 2.04, O 2.09, O 2.19, O 2.40", "next_site_eV": 1.23, "neighbours_there_Å": "O 2.02, O 2.02, O 2.02, O 2.05, O 2.06, O 2.09", "guest_moves_Å": 2.2, "film's_largest_move_Å": 0.9, "lesser_sites_passed": 2}, {"top_eV": 3.56, "neighbours_at_the_top_Å": "O 1.92, O 2.01, O 2.01, O 2.16, O 2.27, O 2.35", "next_site_eV": 1.91, "neighbours_there_Å": "O 1.98, O 1.98, O 1.98, O 2.01, O 2.03, O 2.30", "guest_moves_Å": 1.6, "film's_largest_move_Å": 1.1, "lesser_sites_passed": 1}, {"top_eV": 3.11, "neighbours_at_the_top_Å": "O 1.85, O 1.87, O 2.02, O 2.02, O 2.44, O 2.49", "next_site_eV": 1.48, "neighbours_there_Å": "O 1.92, O 1.99, O 2.00, O 2.05, O 2.09, O 2.15", "guest_moves_Å": 1.9, "film's_largest_move_Å": 0.8, "lesser_sites_passed": 2}, {"top_eV": 3.6, "neighbours_at_the_top_Å": "O 1.99, O 2.03, O 2.06, O 2.08, O 2.16, O 2.25, Ti 2.46", "next_site_eV": 1.38, "neighbours_there_Å": "O 1.95, O 1.99, O 2.00, O 2.00, O 2.08", "guest_moves_Å": 4.0, "film's_largest_move_Å": 1.8, "lesser_sites_passed": 8}, {"top_eV": 3.34, "neighbours_at_the_top_Å": "O 1.93, O 1.95, O 2.02, O 2.38, O 2.47", "next_site_eV": 2.12, "neighbours_there_Å": "O 1.96, O 1.97, O 2.00, O 2.04, O 2.04", "guest_moves_Å": 3.3, "film's_largest_move_Å": 0.7, "lesser_sites_passed": 3}, {"top_eV": 3.11, "neighbours_at_the_top_Å": "O 1.93, O 1.96, O 1.97, O 1.98", "next_site_eV": 1.81, "neighbours_there_Å": "O 1.94, O 1.98, O 1.99, O 2.05, O 2.07", "guest_moves_Å": 2.2, "film's_largest_move_Å": 0.7, "lesser_sites_passed": 2}], "film's_bonds_changed_at_the_end": {"broken": {"Ti–O": 2}, "made": {"Ti–O": 2}}, "lasting_change_in_the_film_eV": 0.0}}, "cell 3": {"search": "15 paths that a learned potential proposed, 284 pulls and 21 bands met 225 sites and 56 converged saddles, in 15,709 force calls, of which the last 5,682 gained little or nothing.", "barrier_eV": {"r²SCAN": 3.02, "r²SCAN+rVV10": 3.04, "PBEsol": 2.74, "HSE06": 3.1, "DD-PBE0": 3.05}, "r²SCAN": {"lowest_site": {"film's_bonds_changed": "none", "neighbours_Å": "O 1.95, O 2.01, O 2.02, O 2.02, O 2.16, O 2.25", "guest's_Bader_charge_e": 1.36, "cell's_moment_μB": 0, "highest_filled_level": {"over_the_film's_valence_edge_eV": 0.36, "share_on_the_guest": 0.58}, "film's_strain_energy_eV": 3.26, "atoms_within_3.6_Å_of_the_guest_xyz": "O 0.08 -0.57 -1.86; O -0.92 -1.78 0.17; O 1.88 -0.68 0.25; O -1.94 0.47 -0.31; O 1.09 1.69 -0.79; O -0.91 0.20 2.05; Ti -2.30 -0.82 1.23; O -0.55 2.57 0.99; Ti 0.09 -2.56 -1.38; Ti -1.76 0.28 -2.30; Ti 2.77 0.92 -0.15; O 0.52 -1.80 2.60; O 1.95 0.41 2.59; Ti -1.96 2.67 -0.11; Ti 2.26 -1.26 2.16; O -1.65 2.22 -2.01; O 0.94 -3.37 0.38"}, "highest_top": {"distance_from_the_lowest_site_Å": 3.3, "film's_bonds_changed_since_then": {"broken": {"Ti–O": 1}, "made": {"Ti–O": 1}}, "neighbours_Å": "O 1.86, O 1.94, O 1.97, O 2.11, O 2.25, O 2.65, Ti 2.70", "guest's_Bader_charge_e": 1.28, "cell's_moment_μB": 0.0, "guest's_Hirshfeld_moment_μB": 0.01, "highest_filled_level": {"over_the_film's_valence_edge_eV": 0.67, "share_on_the_guest": 0.48}, "lowest_empty_level": {"over_the_film's_valence_edge_eV": 1.7, "share_on_the_guest": 0.48}, "film's_strain_energy_eV": 4.93, "atoms_within_3.6_Å_of_the_guest_xyz": "O 1.61 0.06 -0.93; O -0.25 -0.90 1.70; O 0.13 1.95 0.19; O -0.07 -2.01 -0.65; O -2.12 -0.28 -0.71; Ti -1.84 -1.65 0.76; O -2.01 1.17 1.26; Ti -2.00 1.75 -0.48; Ti 1.89 1.96 -0.29; Ti 1.63 -1.84 -1.45; O -1.13 2.03 -2.10; O 3.06 1.26 0.90; O 1.24 -1.04 -3.15"}, "hops": [{"top_eV": 0.92, "top_is": "the highest point of a pull or a band, as no saddle converged", "neighbours_at_the_top_Å": "O 1.93, O 1.99, O 2.04, O 2.06, O 2.07, O 2.67", "next_site_eV": 0.15, "neighbours_there_Å": "O 1.97, O 2.03, O 2.05, O 2.05, O 2.11, O 2.12", "guest_moves_Å": 1.0, "film's_largest_move_Å": 0.6, "lesser_sites_passed": 1}, {"top_eV": 3.02, "neighbours_at_the_top_Å": "O 1.86, O 1.94, O 1.97, O 2.11, O 2.25, O 2.65, Ti 2.70", "next_site_eV": 0.55, "neighbours_there_Å": "O 1.93, O 1.95, O 1.98, O 2.00, O 2.05", "guest_moves_Å": 4.7, "film's_largest_move_Å": 0.6, "lesser_sites_passed": 6}, {"top_eV": 2.66, "neighbours_at_the_top_Å": "O 1.94, O 1.97, O 2.00, O 2.04", "next_site_eV": 0.65, "neighbours_there_Å": "O 2.00, O 2.00, O 2.01, O 2.05, O 2.08, O 2.17, Ti 2.46", "guest_moves_Å": 2.5, "film's_largest_move_Å": 0.8, "lesser_sites_passed": 1}, {"top_eV": 2.88, "neighbours_at_the_top_Å": "O 1.80, O 1.96, O 2.04, O 2.24, O 2.63", "next_site_eV": 0.54, "neighbours_there_Å": "O 1.98, O 1.99, O 2.01, O 2.02, O 2.04, O 2.09", "guest_moves_Å": 2.2, "film's_largest_move_Å": 1.2}, {"top_eV": 2.56, "neighbours_at_the_top_Å": "O 1.94, O 1.98, O 2.10, O 2.13, O 2.15, O 2.46", "next_site_eV": 1.62, "neighbours_there_Å": "O 1.96, O 1.99, O 2.03, O 2.03, O 2.06, O 2.25, Ti 2.48", "guest_moves_Å": 1.5, "film's_largest_move_Å": 0.8, "lesser_sites_passed": 1}, {"top_eV": 2.9, "neighbours_at_the_top_Å": "O 1.92, O 2.05, O 2.10, O 2.12, O 2.14, O 2.58", "next_site_eV": 2.42, "neighbours_there_Å": "O 1.96, O 2.06, O 2.09, O 2.12, O 2.12, O 2.17", "guest_moves_Å": 2.5, "film's_largest_move_Å": 0.9, "lesser_sites_passed": 3}], "film's_bonds_changed_at_the_end": {"broken": {"Ti–O": 8}, "made": {"Ti–O": 9}}, "lasting_change_in_the_film_eV": 0.51}}}, "run_times": ["further relaxations at one charge, in r²SCAN at the searches' cutoff, in our DFT code, 3 runs (109 atoms): 78 to 118 s each on one H100.", "a stretch of the search for hops, in r²SCAN at the searches' cutoff, in our DFT code, 7 runs (109 atoms): 376 to 965 s each on one H100.", "searches for saddles and their ends with a learned potential, and not DFT, 6 runs (109 atoms): 564 to 979 s each on one shared H100.", "saddles from proposed paths, in r²SCAN at the searches' cutoff, in our DFT code, 3 runs (109 atoms): 217 to 387 s each on one H100.", "bands that could complete a lower chain, in r²SCAN at the searches' cutoff, in our DFT code, 3 runs (109 atoms): 45 to 91 s each on one H100.", "single points in r²SCAN, with the search for lower states, in our DFT code, 11 runs (108 to 109 atoms): 59 to 1,935 s each on 8 vCPUs (AMD EPYC 9755).", "single points in r²SCAN, then r²SCAN+rVV10, then PBEsol, with the search for lower states, in our DFT code, 9 runs (109 atoms): 272 to 1,179 s each on 8 vCPUs (AMD EPYC, AMD EPYC 9755).", "single points in HSE06, then DD-PBE0, with the search for lower states, in our DFT code, 9 runs (109 atoms): 36 to 63 s each on one H100.", "relaxations of the film with the guest taken out, in r²SCAN at the searches' cutoff, in our DFT code, 3 runs (108 atoms): 324 to 1,350 s each on 4 vCPUs (AMD EPYC 9755, Intel Xeon)."]}